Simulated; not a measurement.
{"formula": "Ti8Sn4ON3", "space_group": "P-3m1", "property": "plasma frequency and Fermi velocity", "method": {"name": "r²SCAN", "program": "The DFT code and BoltzTraP2 26.3.1", "known_error": "In our tests on 28 metals, its plasma frequencies missed the measured ones by 13% in the median and were mostly too high, most of all in the magnets Fe and FeSn, at 1.7 and 2.6 times the measured."}, "notes": ["BoltzTraP2 interpolated the bands from 2013 irreducible k-points. The sums over the Fermi surface are at 300 K, without spin–orbit coupling. The plasma frequency is Drude's, unscreened. All electrons are taken to have one mean free path λ, which isn't calculated. Correlations that make electrons heavier are left out."], "values": {"plasma_frequency_eV": 4.63, "rms_fermi_velocity_1e5_m_per_s": 3.99, "resistivity_times_mean_free_path_1e-16_ohm_m2": 10.8, "lowest_plasma_frequency_eV": 2.59, "highest_plasma_frequency_eV": 5.37, "resistivity_times_mean_free_path_along_best_axis_1e-16_ohm_m2": 7.88, "resistivity_times_mean_free_path_along_worst_axis_1e-16_ohm_m2": 43.6}, "structure": {"cell": {"a": 3.161, "c": 26.771}, "sites": [["Ti", "2d", "1/3", "2/3", 0.0402], ["Ti", "2d", "1/3", "2/3", 0.2105], ["Ti", "2d", "1/3", "2/3", 0.539], ["Ti", "2d", "1/3", "2/3", 0.7111], ["Sn", "2d", "1/3", "2/3", 0.3749], ["Sn", "2d", "1/3", "2/3", 0.8755], ["O", "1a", 0, 0, 0], ["N", "1b", 0, 0, 0.5], ["N", "2c", 0, 0, 0.2498]], "relaxed_in": "r²SCAN", "starting_structure": "a calculated one, made by putting other elements into a structure from the Materials Project or the Crystallography Open Database and relaxing it with the learned potential PET-OMat"}, "ground_state": {"method": "r²SCAN", "program": "dft", "energy_above_hull_meV_per_atom": 56, "magnetic_order": "none"}, "notes_on_the_results": {"notes": ["The plasma frequency is 5.37 eV in the ab plane and 2.59 along c, with a root mean square of 4.63. On their own k-mesh, these sums have 0.75 states per eV and atom at the Fermi level.", "The resistivity times λ is 7.88 × 10⁻¹⁶ Ω m² in the ab plane and 43.6 along c, with a harmonic mean of 10.8."]}, "run_times": {"this_property": ["r²SCAN single point with band energies, 10 runs (16 atoms, 225 k-points): from 10 s (bands at 48 k-points) to 57 s (bands at 1,006 k-points) on 16 vCPUs (AMD EPYC), summing to 5.4 min.", "BoltzTraP2, band interpolation and Boltzmann transport, 5 runs (16 atoms): from 5 s (18 bands, 48 irreducible k-points) to 29 s (18 bands, 2,013 irreducible k-points) on 4 vCPUs (AMD EPYC), summing to 56 s.", "Together these used 91 vCPU-minutes."]}}